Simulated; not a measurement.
{"formula": "BaRh4S8", "space_group": "C2/m", "property": "spin–orbit splittings at the band edges", "method": {"name": "r²SCAN with spin–orbit coupling", "program": "dft", "known_error": "In our tests on 11 semiconductors with no atom heavier than tellurium, r²SCAN's split-off energies were typically 5% under the measured ones (in Carrier and Wei, arXiv:cond-mat/0403409), while its gaps are usually too narrow, and its spin splittings have had only one test against measurement (Sakano et al., arXiv:1205.3005)."}, "notes": ["The bands, and so the gap, were made self-consistent with spin–orbit coupling, with no atom moved.", "The crystal has an inversion, which with time reversal keeps every level twofold, so no band's spins are split.", "Coordinates of k are in the reciprocal axes of the conventional cell."], "structure": {"cell": {"a": 15.266, "b": 3.617, "c": 10.993, "beta": 128.45}, "sites": [["Ba", "2a", 0, 0, 0], ["Rh", "4i", 0.1315, 0, 0.4636], ["Rh", "4i", 0.3361, 0, 0.1803], ["S", "4i", 0.0475, 0, 0.7627], ["S", "4i", 0.2963, 0, 0.9303], ["S", "4i", 0.3343, 0, 0.6518], ["S", "4i", 0.3998, 0, 0.4323]], "relaxed_in": "r²SCAN", "starting_structure": "a guess, made by putting other elements into another crystal's structure, and relaxing or resizing it with learned potentials"}, "values": {"r²SCAN_gap_without_the_coupling_eV": 1.0, "r²SCAN_gap_with_the_coupling_eV": 0.99, "valence_top_at": "zone-boundary point k = (1, 0, 0)", "conduction_bottom_at": "near k = (0, 0.36, 0.5)", "valence_spin_splitting_meV": 0, "valence_spin_splitting_coefficient_α_eV_Å": 0, "conduction_spin_splitting_meV": 0, "conduction_spin_splitting_coefficient_α_eV_Å": 0}, "ground_state": {"method": "r²SCAN", "program": "dft", "energy_above_hull_meV_per_atom": 0, "magnetic_order": "none"}, "notes_on_the_results": {"notes": ["Without the coupling, neither edge is a threefold level that lies clear of the other bands, so no split-off energy is given.", "The remaining notes are on the crystal's structure and ground state.", "At its size, the gap in r²SCAN is typically 20 to 40% too narrow, by our tests, and can be under half the real one."]}, "run_times": {"this_property": ["r²SCAN+SOC single point with band energies (13 atoms, 48 k-points, with a search for the band edges over many further k-points): 19 s on 16 vCPUs (AMD EPYC)."]}}